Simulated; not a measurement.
{"formula": "Cs2NpBr6", "space_group": "Fm-3m", "property": "effective masses", "method": {"name": "r²SCAN+rVV10 without spin–orbit coupling or phonons, as the bare bands' conductivity masses, averaged over each edge's carriers at 300 K", "program": "The DFT code and BoltzTraP2 26.3.1"}, "notes": ["The distance to the next band is the least at one k-point, among the states within 0.1 eV of the edge.", "The masses are averaged over magnetic domains.", "The moments are held in their order, which a real crystal may have lost at 300 K. Another order, even of nearly the same energy, can halve or double a heavy mass.", "In reality an actinide's 5f bands are much changed by spin–orbit coupling and by correlation, which are left out, so the figures for any edge that is made of them are only a rough guide.", "The remaining notes are on the crystal's structure and ground state.", "A partly filled 5f shell has several states in r²SCAN, and a calculation can end in one that is up to 0.1 eV per atom above the lowest, with another gap and another ranking of the magnetic orders.", "The ground state's moments on neptunium are the spins alone, without the orbital moments that spin–orbit coupling brings. The real moments on neptunium, and their order, may be quite different, or they may vanish.", "r²SCAN puts the filled 5f levels of neptunium too high and the empty ones too low, so the real gap may be much wider than r²SCAN's, as it was by 1.5 to 2 eV in our tests of three dioxides.", "r²SCAN+rVV10 can choose the wrong magnetic order, or give one to a crystal that really has none."], "caution": "Some of these results are doubtful; see the notes after them.", "values": {"electron_mass_mₑ": 7.8, "electron_density_of_states_mass_mₑ": 11, "effective_density_of_conduction_states_at_300_K_per_cm3": 9.4e+20, "distance_to_the_next_conduction_band_of_its_spin_eV": 0.0, "hole_mass_mₑ": 14, "hole_density_of_states_mass_mₑ": 11, "effective_density_of_valence_states_at_300_K_per_cm3": 9.7e+20, "distance_to_the_next_valence_band_of_its_spin_eV": 0.0}, "structure": {"cell": {"a": 10.974}, "sites": [["Cs", "8c", 0.25, 0.25, 0.25], ["Np", "4a", 0, 0, 0], ["Br", "24e", 0.2512, 0, 0]], "relaxed_in": "r²SCAN+rVV10", "starting_structure": "a calculated one from the Open Quantum Materials Database"}, "ground_state": {"method": "r²SCAN+rVV10", "program": "dft", "energy_above_hull_meV_per_atom": 0, "magnetic_order": "antiferromagnetic"}, "notes_on_the_results": {"notes": ["HSE06 puts a band edge in another valley, so the masses may differ from these.", "The gap of these bands, 1.73 eV, is well under HSE06's, 3.24, so their edges may be other states than the real ones, or have other shapes.", "The magnetic cell is twice as large as the crystal's primitive cell. That folds the bands, so the next band can be the same one, brought from another wavevector.", "The remaining notes are on the crystal's structure and ground state.", "The spins lie 7.8 Å or more apart and hardly couple, so they would be paramagnetic at all but the lowest temperatures."], "on_the_method": {"known_error": "We have no test on magnets or on bands as narrow as its electrons' and holes', whose masses depend strongly on the functional, and whose real carriers often hop as small polarons."}}, "run_times": {"this_property": ["r²SCAN+rVV10 single point with band energies, 5 runs (18 atoms, 64 k-points, spin-polarised): from 52 s (bands at 18 k-points) to 6.5 min (bands at 320 k-points) on 16 vCPUs (Intel Xeon), summing to 13 min.", "BoltzTraP2, band interpolation and Boltzmann transport (18 atoms, 14 bands, 186 irreducible k-points): 6 s on 4 vCPUs (Intel Xeon).", "Together these used 3.4 vCPU-hours."]}}